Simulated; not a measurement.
{"formula": "GeO2", "space_group": "P4_12_12", "property": "spin–orbit splittings at the band edges", "method": {"name": "r²SCAN with spin–orbit coupling", "program": "dft", "known_error": "In our tests on 11 semiconductors with no atom heavier than tellurium, r²SCAN's split-off energies were typically 5% under the measured ones (in Carrier and Wei, arXiv:cond-mat/0403409), while its gaps are usually too narrow, and its spin splittings have had only one test against measurement (Sakano et al., arXiv:1205.3005)."}, "notes": ["The bands, and so the gap, were made self-consistent with spin–orbit coupling, with no atom moved.", "The remaining notes are on the crystal's structure and ground state.", "The gap in r²SCAN is typically 20 to 30% too narrow, by our tests."], "values": {"r²SCAN_gap_without_the_coupling_eV": 4.2, "r²SCAN_gap_with_the_coupling_eV": 4.2, "valence_top_at": "Γ", "conduction_bottom_at": "Γ", "valence_spin_splitting_meV": 0, "valence_spin_splitting_coefficient_α_eV_Å": "under 0.05", "conduction_spin_splitting_meV": 0, "conduction_spin_splitting_coefficient_α_eV_Å": "under 0.05"}, "measured": ["Measured on GeO2 (rutile, P42/mnm): band gap 4.68 eV.", "Measured on GeO2 (amorphous): optical gap 5.63 eV."], "structure": {"cell": {"a": 4.98, "c": 7.11}, "sites": [["Ge", "4a", 0.1742, 0.1742, 0], ["O", "8b", 0.1671, 0.7742, 0.4573]], "relaxed_in": "r²SCAN", "starting_structure": "a calculated one from the Materials Project"}, "ground_state": {"method": "r²SCAN", "program": "dft", "energy_above_hull_meV_per_atom": 72, "magnetic_order": "none"}, "notes_on_the_results": {"notes": ["Without the coupling, neither edge is a threefold level that lies clear of the other bands, so no split-off energy is given.", "Spins at the valence edge: the band's two branches lie within 1 meV of each other. Near Γ they have no splitting that is linear in k, or one with a coefficient under 0.05 eV Å.", "Spins at the conduction edge: the band's two branches lie within 1 meV of each other. Near Γ they have no splitting that is linear in k, or one with a coefficient under 0.05 eV Å.", "The remaining notes are on the crystal's structure and ground state.", "The crystal lies 72 meV per atom above another structure of this formula, one from the Materials Project in space group P4_2/mnm."]}, "run_times": {"this_property": ["r²SCAN+SOC single point with band energies (12 atoms, 64 k-points, with a search for the band edges over many further k-points): 27 s on 16 vCPUs (AMD EPYC)."]}}